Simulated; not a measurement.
{"formula": "In6Se7", "space_group": "P2_1/m", "property": "point defect", "of": {"defect": "O on Se's site", "site": ["Se", "2e", 0.1637, 0.25, 0.4938]}, "method": {"name": "r²SCAN+rVV10 supercell at one k-point, searched from several starting structures in PBEsol, corrected for its size, and set against HSE06's band edges", "program": "VASP 6.6.1, with our DFT code for the band edges and the permittivity, and pydefect 0.10.1 for the correction", "known_error": "This sort of defect wasn't checked systematically, but donors' levels deeper than 0.1 eV were 0.4 eV from measured ones on average, and anion vacancies' 0.6 eV; formation energies were 0.5 eV off for Schottky and Frenkel pairs, nearly all in halides, and a like calculation of neutral oxygen vacancies was 0.8 eV off; those tests had no host whose gap r²SCAN closes."}, "notes": ["O₂ is taken as no richer than at 1000 K and 1 bar, and all else is at 0 K.", "An electron that might trap itself beside it wasn't sought. Only the nearest neighbours are listed, so longer bonds may be left out."], "caution": "Some of these results are doubtful; see the notes after them.", "structure": {"cell": {"a": 9.465, "b": 4.065, "c": 17.705, "beta": 100.79}, "sites": [["In", "2e", 0.0172, 0.25, 0.1048], ["In", "2e", 0.0679, 0.25, 0.6253], ["In", "2e", 0.328, 0.25, 0.967], ["In", "2e", 0.4709, 0.25, 0.7725], ["In", "2e", 0.6471, 0.25, 0.4529], ["In", "2e", 0.8187, 0.25, 0.6873], ["Se", "2e", 0.1218, 0.25, 0.8412], ["Se", "2e", 0.1637, 0.25, 0.4938], ["Se", "2e", 0.2429, 0.25, 0.2262], ["Se", "2e", 0.5307, 0.25, 0.0933], ["Se", "2e", 0.5559, 0.25, 0.5926], ["Se", "2e", 0.7539, 0.25, 0.3192], ["Se", "2e", 0.8303, 0.25, 0.9674]], "relaxed_in": "r²SCAN+rVV10", "starting_structure": "a calculated one from the Materials Project"}, "values": {"host_band_gap_eV": 0.31, "stable_charges": [0], "transition_levels": [], "formation_energy_with_fermi_level_at_valence_band_top_eV": {"0": 0.96}, "formation_energy_with_fermi_level_in_mid_gap_eV": 0.96, "growth_for_these_energies": {"favours_the_defect": "most", "chemical_potentials_from_elements_at_0_K_eV": {"O": -2.81, "Se": -0.75}, "in_equilibrium_with": ["the phases into which the crystal would decompose, in its place", "solid InSe from the Materials Project", "solid In₂O₃ from the Materials Project"]}}, "ground_state": {"method": "r²SCAN+rVV10", "program": "our DFT code", "energy_above_hull_meV_per_atom": 16, "magnetic_order": "none"}, "notes_on_the_results": {"notes": ["Charges from +2 to −2 were calculated, in a supercell of 78 atoms whose images lie 9.5 Å apart. There, at one mean-value k-point, away from Γ, VASP relaxed 17 defect structures with PBEsol, and then, with r²SCAN+rVV10, the best at each charge that the defect held. A relaxation stops, often at its first step in the second functional, once it is predicted to gain under 4 meV more in the first or 8 meV in the second, and that gain is counted. One that runs out of steps may have up to 50 meV left. The size correction (after Kumagai and Oba) uses a static permittivity of 24 to 55 by axis, from our DFT code's perturbation theory with r²SCAN. That functional gives this crystal a direct gap of only 0.06 eV, so the permittivity is a rough one, from a coarse k-mesh that avoids the points of high symmetry. Of three sites it is on the one that is lowest at a charge of 0, by 0.12 and 0.17 eV in PBEsol. Its other charges were started only there, and on another site its levels may differ. Of the seven sites that Se has, only three were calculated.", "Aligned by the mean electrostatic potential, HSE06's valence-band top lies 0.14 eV below r²SCAN+rVV10's, and its conduction-band bottom 0.14 eV above r²SCAN+rVV10's, whose gap is 0.03 eV with the supercell's settings. Since its bands meet or nearly do, r²SCAN+rVV10's edges needn't be the same states as HSE06's, so whatever rests on them is rough. Unless it is said below, a deep level stays put while those edges move, so its depth changes by that edge's shift.", "The defect is neutral at every Fermi level, with no level in the gap.", "At a charge of 0, it has 3 In at 2.14 to 2.20 Å, where Se had 3 In at 2.65 to 2.76 Å, and lies 0.6 Å off the site.", "These energies put the crystal 16 meV per atom above its competing phases of other formulas, which is within the functional's error, so it is taken as level with them, which narrows the chemical potentials' range or fixes them.", "With the Fermi level at the valence-band top, the formation energy is 2.93 eV at a charge of +2. By these runs that charge is never stable, and in a larger cell the defect may not keep it.", "The remaining notes are on the crystal's structure and ground state.", "The ground state's bands, in r²SCAN+rVV10, touch or overlap only slightly, and that functional can close a real gap."]}, "run_times": {"this_property": ["Our DFT code, r²SCAN single point (26 atoms, 16 k-points): 12 s on 4 vCPUs (AMD EPYC 9R05).", "Our DFT code, r²SCAN single point (26 atoms, 60 k-points): 17 s on 16 vCPUs (AMD EPYC).", "Our DFT code, r²SCAN single point with band energies, 4 runs (26 atoms): from 14 s (36 k-points, bands at 22 k-points) to 46 s (36 k-points, bands at 113 k-points) on 16 vCPUs (AMD EPYC), summing to 98 s.", "Our DFT code, HSE06 single point with band energies, 2 runs (26 atoms, 18 k-points): 5.1 min (bands at 5 k-points) and 6.7 min (bands at 2 k-points) on 32 vCPUs (AMD EPYC).", "Our DFT code, r²SCAN DFPT permittivity and Born charges with their ground state (26 atoms, 18 k-points): 13 min on 16 vCPUs (AMD EPYC).", "Our DFT code, r²SCAN DFPT Γ-point phonons with their ground state (26 atoms, 18 k-points): 97 min on 16 vCPUs (AMD EPYC).", "pydefect, finite-size charge corrections, 14 runs: 2 to 3 s each on 4 vCPUs (AMD EPYC), summing to 36 s.", "Its runs, timed or not, include those on the perfect crystal, and any on an element, but not those behind its hull of competing phases."]}}